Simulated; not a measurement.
{"formula": "BaNpO4(OH)·H2O", "space_group": "P-1", "property": "dielectric response", "method": {"name": "r²SCAN perturbation theory, at 0 K", "program": "dft", "known_error": "In our tests against measurements, in r²SCAN, electronic permittivities under 5, in transition metals' compounds, were typically 10% off (4 crystals), and static ones under 20 were 4% off (85, mostly measured at room temperature), but no tested crystal was molecular or hydrogen-bonded or had Pa or a heavier actinide."}, "notes": ["Harmonic stretches of bonds to H lie several per cent above the real ones.", "Any group that turns in the real crystal, and would add to the static permittivity, is held here in one orientation.", "The indices and the reflectance, at normal incidence, hold well below the gap and above the vibrations, and the polarisability is by Clausius and Mossotti's relation. A single permittivity is a mean over directions, and the single index and the reflectance follow from the mean electronic permittivity. The principal indices are listed lowest first, and the birefringence is their spread.", "Tensors have x along a and y in the plane of a and b, and a Born tensor is that of the atom at its site's listed position, with a row for each direction of the field. An element's sites are numbered in the structure's order.", "The listed frequencies are harmonic, at Γ and transverse, with each degenerate set given once. Stability away from Γ wasn't calculated.", "The values leave out spin–orbit coupling.", "The remaining notes are on the crystal's structure and ground state.", "Where empty 5f levels set the gap, that in r²SCAN can be far narrower than a hybrid functional's, and we haven't tested it against measurement.", "With spin–orbit coupling a gap in r²SCAN is usually too narrow, so it needn't be nearer the real one than the gap without."], "structure": {"cell": {"a": 6.79, "b": 7.009, "c": 7.406, "alpha": 89.58, "beta": 65.52, "gamma": 66.42}, "sites": [["Ba", "2i", 0.2089, 0.4601, 0.167], ["Np", "1a", 0, 0, 0], ["Np", "1h", 0.5, 0.5, 0.5], ["O", "2i", 0.0754, 0.2341, 0.9799], ["O", "2i", 0.2108, 0.4918, 0.54], ["O", "2i", 0.2475, 0.8418, 0.0712], ["O", "2i", 0.2938, 0.8658, 0.6585], ["O", "2i", 0.3207, 0.0808, 0.3245], ["O", "2i", 0.4648, 0.4384, 0.7554], ["H", "2i", 0.2667, 0.9543, 0.5612], ["H", "2i", 0.3443, 0.964, 0.2354], ["H", "2i", 0.4774, 0.061, 0.3121]], "relaxed_in": "r²SCAN", "starting_structure": "a calculated one from the Materials Project"}, "values": {"static_permittivity": 9.48, "electronic_permittivity": 3.28, "ionic_permittivity": 6.2, "refractive_index": 1.81, "principal_refractive_indices": [1.761, 1.806, 1.862], "birefringence": 0.101, "reflectance_below_the_gap": 0.083, "electronic_polarisability_Å3_per_formula_unit": 14.9, "static_permittivity_tensor": [[11.6, -0.8, 0.49], [-0.8, 8.61, -0.13], [0.49, -0.13, 8.18]], "electronic_permittivity_tensor": [[3.42, -0.01, 0.1], [-0.01, 3.19, -0.09], [0.1, -0.09, 3.22]], "born_charges_e": [{"site": "Ba", "mean": 3.05, "tensor": [[3.2, 0.01, 0.11], [0.07, 2.94, -0.3], [0.15, -0.3, 2.99]]}, {"site": "Np1", "mean": 4.76, "tensor": [[4.95, -0.05, -0.03], [-0.13, 5.56, 0.13], [0.02, -0.08, 3.77]]}, {"site": "Np2", "mean": 4.85, "tensor": [[5.59, -0.07, 0.42], [-0.05, 3.59, -0.38], [0.22, -0.12, 5.38]]}, {"site": "O1", "mean": -1.71, "tensor": [[-1.68, -1.1, -0.05], [-1.17, -2.58, 0.04], [-0.02, 0.03, -0.86]]}, {"site": "O2", "mean": -1.73, "tensor": [[-3.4, -0.14, 0.39], [-0.12, -0.63, 0.02], [0.39, -0.03, -1.18]]}, {"site": "O3", "mean": -1.65, "tensor": [[-2.2, 0.98, -0.43], [1.04, -1.8, 0.32], [-0.51, 0.35, -0.97]]}, {"site": "O4", "mean": -1.53, "tensor": [[-0.91, -0.09, 0.25], [0, -1.6, -0.57], [0.22, -0.58, -2.08]]}, {"site": "O5", "mean": -1.15, "tensor": [[-1.33, -0.19, -0.23], [-0.13, -1.08, 0.39], [-0.15, 0.34, -1.02]]}, {"site": "O6", "mean": -1.71, "tensor": [[-1.06, 0.21, -0.59], [0.18, -1.1, 0.75], [-0.51, 0.79, -2.96]]}, {"site": "H1", "mean": 0.49, "tensor": [[0.28, 0.04, 0], [-0.02, 0.54, -0.42], [0.03, -0.43, 0.66]]}, {"site": "H2", "mean": 0.58, "tensor": [[0.82, 0.19, 0.38], [0.03, 0.4, -0.05], [0.31, -0.01, 0.52]]}, {"site": "H3", "mean": 0.55, "tensor": [[0.99, 0.15, -0.02], [0.21, 0.34, -0.04], [-0.04, -0.07, 0.33]]}], "infrared_active_frequencies_cm-1": [53, 83, 96, 106, 112, 127, 134, 142, 188, 198, 203, 215, 264, 274, 306, 314, 344, 360, 365, 381, 490, 609, 681, 689, 697, 709, 725, 845, 952, 1562, 3445, 3549, 3609], "permittivity_that_each_adds": [0.84, 0.1, 0.27, 0.54, 0.16, 0.72, 1.04, 0.03, 0.21, 0.01, 0.03, 0.16, 0.35, 0.16, 0.11, 0.03, 0.06, 0.07, 0.15, 0.05, 0.27, 0.16, 0.13, 0.2, 0.22, 0.03, 0.07, 0.01, 0.01, 0.01, 0.01, 0.01, 0.01], "other_optical_frequencies_cm-1": [71, 102, 107, 111, 135, 142, 157, 161, 168, 197, 208, 211, 249, 345, 352, 357, 377, 485, 522, 554, 627, 665, 739, 777, 929, 985, 1560, 3427, 3558, 3608], "highest_polar_longitudinal_frequency_cm-1": 3624}, "ground_state": {"method": "r²SCAN", "program": "dft", "energy_above_hull_meV_per_atom": 30, "magnetic_order": "none"}, "notes_on_the_results": {"notes": ["Of the 6.20 that the ions add to the mean permittivity, 1.04 comes from the vibration at 134 cm⁻¹ (kinetic energy 55% O, 19% Np, 14% Ba and 12% H), 0.84 from that at 53 cm⁻¹ (51% Np, 30% Ba and 18% O) and 0.72 from that at 127 cm⁻¹ (46% Np, 38% Ba and 14% O). The polar vibrations' mean frequency, weighted by what each adds and taken over inverse squares, is 108 cm⁻¹.", "The lowest optical vibration's kinetic energy is 51% Np, 30% Ba and 18% O, and the highest one's 94% H.", "The structure's symmetry forbids piezoelectricity."]}, "run_times": {"this_property": ["r²SCAN DFPT Γ-point phonons, permittivity and Born charges with their ground state (22 atoms, 60 k-points, 96-point k-mesh for the field's response in a reduced basis): 40 min on 16 vCPUs (Intel Xeon)."]}}